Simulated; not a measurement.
{"series": "the step X–H + H₂O → X–OH + H₂ (X is the site's own atom), at the dangling bonds in a stack of SiO₂ on Si(001)", "what_changes": "the site", "about": "These values are gathered from the members' own records, and the series may have further members that aren't given here. A pair of members is compared in the methods that have both. The methods disagree on it if two put it in opposite orders, each by more than any stated margin, and it's otherwise too close to tell if one is within that margin. Signs are counted likewise. A percentage is null where the mean size is within the margin. Agreement between methods doesn't show that they're right.", "quantities": [{"quantity": "the barrier from the start, in eV", "methods_and_checks": ["Plane-wave PAW DFT, with waves that fade out about a cutoff of 510 eV and end at 561, the one k-point (¼, ¼, ¼) and 0.01 eV of Gaussian smearing. A learned potential proposed each route, and r²SCAN and HSE06 each relaxed its ends and its elastic band, unless a member's note says otherwise. The other hybrids are single points on HSE06's path, and the other functionals on r²SCAN's. Each member has its own lowest route, so the partner atoms can differ, as well as what the series changes. A route has a start and an end. Each is this route's own local minimum, with the reactants or the products side by side, and their lowest form can lie well under it. Against 10 measured activation energies of H₂'s reaction with dangling bonds and of the H's loss, with zero-point terms, HSE06 was 0.35 eV off on average (16% of their size). That missed our marks, but beat predicting no change between like cases. The others' mean misses were: HISS 0.36 eV (17%), r²SCAN 0.39 eV (18%). At the Si and Ge of a channel, its barriers counted from H₂ in the gas were on average 0.33 eV too low (21%), and its energies to free an H atom 0.48 eV too high (18%). Some of the measured barriers count from H₂ dissolved in the oxide, which could move that first error by 0.1 eV (6%) either way. Those are all in Si, SiGe, SiC or SiO₂, and no other material's, passivant's or step's energy was checked."], "members": [{"member": "a dangling bond on Si, backed by three O, at H139, 3.1 Å into the amorphous SiO₂ from interface 1, Si(001) under SiO₂", "HSE06": 1.76, "HISS": 1.86, "r²SCAN": 1.69, "r²SCAN+rVV10": 1.68, "RPBE": 1.79}, {"member": "a dangling bond on Si, backed by three Si (a centre of the Pb family), at H132, 0.9 Å into the Si from interface 1, Si(001) under SiO₂", "note": "In r²SCAN another route's start, with the reactants placed otherwise, lies 0.35 eV under this one's, so the barrier from there is that much higher.", "HSE06": 1.34, "HISS": 1.52, "r²SCAN": 1.29, "r²SCAN+rVV10": 1.28, "RPBE": 1.13}, {"member": "a dangling bond on Si, backed by three Si (a model of the Pb1 centre), at H136, 0.6 Å into the Si from interface 2, Si(001) under SiO₂", "note": "In r²SCAN another route's end, with the products placed otherwise, lies 0.29 eV under this one's, so the barrier from there is that much higher.", "HSE06": 1.49, "HISS": 1.64, "r²SCAN": 1.51, "r²SCAN+rVV10": 1.5, "RPBE": 1.4}, {"member": "a dangling bond on Si, backed by three Si, at H137, 0.7 Å into the Si from interface 2, Si(001) under SiO₂", "HSE06": 1.69, "HISS": 1.84, "r²SCAN": 1.65, "r²SCAN+rVV10": 1.65, "RPBE": 1.62}, {"member": "a dangling bond on Si, backed by two Si and one O, at H133, 1.2 Å into the Si from interface 1, Si(001) under SiO₂", "note": "In r²SCAN another route's end, with the products placed otherwise, lies 0.75 eV under this one's, so the barrier from there is that much higher.", "HSE06": 1.38, "HISS": 1.47, "r²SCAN": 1.31, "r²SCAN+rVV10": 1.29, "RPBE": 1.51}], "agreement": {"margin": 0.05, "all methods": {"on_each_member's_sign": {"agree": 5, "disagree": 0}, "on_each_pair's_order": {"agree": 7, "disagree": 1, "too_close_to_tell": 2}}, "HISS against HSE06": {"on_each_member's_sign": {"agree": 5, "disagree": 0}, "on_each_pair's_order": {"agree": 8, "disagree": 0, "too_close_to_tell": 2}, "mean_difference": 0.134, "mean_absolute_difference_as_percent_of_the_mean_size": 8.7, "mean_absolute_difference_in_changes_between_members_as_percent_of_their_mean_size": 20.0}, "r²SCAN against HSE06": {"on_each_member's_sign": {"agree": 5, "disagree": 0}, "on_each_pair's_order": {"agree": 8, "disagree": 0, "too_close_to_tell": 2}, "mean_difference": -0.042, "mean_absolute_difference_as_percent_of_the_mean_size": 3.3, "mean_absolute_difference_in_changes_between_members_as_percent_of_their_mean_size": 18.3}, "r²SCAN+rVV10 against HSE06": {"on_each_member's_sign": {"agree": 5, "disagree": 0}, "on_each_pair's_order": {"agree": 8, "disagree": 0, "too_close_to_tell": 2}, "mean_difference": -0.052, "mean_absolute_difference_as_percent_of_the_mean_size": 3.7, "mean_absolute_difference_in_changes_between_members_as_percent_of_their_mean_size": 20.9}, "RPBE against HSE06": {"on_each_member's_sign": {"agree": 5, "disagree": 0}, "on_each_pair's_order": {"agree": 8, "disagree": 1, "too_close_to_tell": 1}, "mean_difference": -0.042, "mean_absolute_difference_as_percent_of_the_mean_size": 6.9, "mean_absolute_difference_in_changes_between_members_as_percent_of_their_mean_size": 69.6}}}, {"quantity": "the reverse barrier, in eV", "methods_and_checks": ["Plane-wave PAW DFT, with waves that fade out about a cutoff of 510 eV and end at 561, the one k-point (¼, ¼, ¼) and 0.01 eV of Gaussian smearing. A learned potential proposed each route, and r²SCAN and HSE06 each relaxed its ends and its elastic band, unless a member's note says otherwise. The other hybrids are single points on HSE06's path, and the other functionals on r²SCAN's. Each member has its own lowest route, so the partner atoms can differ, as well as what the series changes. A route has a start and an end. Each is this route's own local minimum, with the reactants or the products side by side, and their lowest form can lie well under it. Against 10 measured activation energies of H₂'s reaction with dangling bonds and of the H's loss, with zero-point terms, HSE06 was 0.35 eV off on average (16% of their size). That missed our marks, but beat predicting no change between like cases. The others' mean misses were: HISS 0.36 eV (17%), r²SCAN 0.39 eV (18%). At the Si and Ge of a channel, its barriers counted from H₂ in the gas were on average 0.33 eV too low (21%), and its energies to free an H atom 0.48 eV too high (18%). Some of the measured barriers count from H₂ dissolved in the oxide, which could move that first error by 0.1 eV (6%) either way. Those are all in Si, SiGe, SiC or SiO₂, and no other material's, passivant's or step's energy was checked."], "members": [{"member": "a dangling bond on Si, backed by three O, at H139, 3.1 Å into the amorphous SiO₂ from interface 1, Si(001) under SiO₂", "HSE06": 2.4, "HISS": 2.6, "r²SCAN": 2.42, "r²SCAN+rVV10": 2.41, "RPBE": 2.26}, {"member": "a dangling bond on Si, backed by three Si (a centre of the Pb family), at H132, 0.9 Å into the Si from interface 1, Si(001) under SiO₂", "note": "In r²SCAN another route's start, with the reactants placed otherwise, lies 0.35 eV under this one's, so the barrier from there is that much higher.", "HSE06": 1.95, "HISS": 2.14, "r²SCAN": 1.98, "r²SCAN+rVV10": 1.97, "RPBE": 1.9}, {"member": "a dangling bond on Si, backed by three Si (a model of the Pb1 centre), at H136, 0.6 Å into the Si from interface 2, Si(001) under SiO₂", "note": "In r²SCAN another route's end, with the products placed otherwise, lies 0.29 eV under this one's, so the barrier from there is that much higher.", "HSE06": 1.54, "HISS": 1.69, "r²SCAN": 1.55, "r²SCAN+rVV10": 1.53, "RPBE": 1.48}, {"member": "a dangling bond on Si, backed by three Si, at H137, 0.7 Å into the Si from interface 2, Si(001) under SiO₂", "HSE06": 1.83, "HISS": 1.99, "r²SCAN": 1.84, "r²SCAN+rVV10": 1.83, "RPBE": 1.77}, {"member": "a dangling bond on Si, backed by two Si and one O, at H133, 1.2 Å into the Si from interface 1, Si(001) under SiO₂", "note": "In r²SCAN another route's end, with the products placed otherwise, lies 0.75 eV under this one's, so the barrier from there is that much higher.", "HSE06": 1.15, "HISS": 1.31, "r²SCAN": 1.13, "r²SCAN+rVV10": 1.11, "RPBE": 1.01}], "agreement": {"margin": 0.05, "all methods": {"on_each_member's_sign": {"agree": 5, "disagree": 0}, "on_each_pair's_order": {"agree": 10, "disagree": 0}}, "HISS against HSE06": {"on_each_member's_sign": {"agree": 5, "disagree": 0}, "on_each_pair's_order": {"agree": 10, "disagree": 0}, "mean_difference": 0.172, "mean_absolute_difference_as_percent_of_the_mean_size": 9.7, "mean_absolute_difference_in_changes_between_members_as_percent_of_their_mean_size": 4.5}, "r²SCAN against HSE06": {"on_each_member's_sign": {"agree": 5, "disagree": 0}, "on_each_pair's_order": {"agree": 10, "disagree": 0}, "mean_difference": 0.01, "mean_absolute_difference_as_percent_of_the_mean_size": 1.0, "mean_absolute_difference_in_changes_between_members_as_percent_of_their_mean_size": 3.8}, "r²SCAN+rVV10 against HSE06": {"on_each_member's_sign": {"agree": 5, "disagree": 0}, "on_each_pair's_order": {"agree": 10, "disagree": 0}, "mean_difference": -0.004, "mean_absolute_difference_as_percent_of_the_mean_size": 0.9, "mean_absolute_difference_in_changes_between_members_as_percent_of_their_mean_size": 4.8}, "RPBE against HSE06": {"on_each_member's_sign": {"agree": 5, "disagree": 0}, "on_each_pair's_order": {"agree": 10, "disagree": 0}, "mean_difference": -0.09, "mean_absolute_difference_as_percent_of_the_mean_size": 5.1, "mean_absolute_difference_in_changes_between_members_as_percent_of_their_mean_size": 8.9}}}, {"quantity": "the reaction energy, in eV", "methods_and_checks": ["Plane-wave PAW DFT, with waves that fade out about a cutoff of 510 eV and end at 561, the one k-point (¼, ¼, ¼) and 0.01 eV of Gaussian smearing. A learned potential proposed each route, and r²SCAN and HSE06 each relaxed its ends and its elastic band, unless a member's note says otherwise. The other hybrids are single points on HSE06's path, and the other functionals on r²SCAN's. Each member has its own lowest route, so the partner atoms can differ, as well as what the series changes. A route has a start and an end. Each is this route's own local minimum, with the reactants or the products side by side, and their lowest form can lie well under it. Against 10 measured activation energies of H₂'s reaction with dangling bonds and of the H's loss, with zero-point terms, HSE06 was 0.35 eV off on average (16% of their size). That missed our marks, but beat predicting no change between like cases. The others' mean misses were: HISS 0.36 eV (17%), r²SCAN 0.39 eV (18%). At the Si and Ge of a channel, its barriers counted from H₂ in the gas were on average 0.33 eV too low (21%), and its energies to free an H atom 0.48 eV too high (18%). Some of the measured barriers count from H₂ dissolved in the oxide, which could move that first error by 0.1 eV (6%) either way. Those are all in Si, SiGe, SiC or SiO₂, and no other material's, passivant's or step's energy was checked."], "members": [{"member": "a dangling bond on Si, backed by three O, at H139, 3.1 Å into the amorphous SiO₂ from interface 1, Si(001) under SiO₂", "HSE06": -0.65, "HISS": -0.74, "r²SCAN": -0.73, "r²SCAN+rVV10": -0.73, "RPBE": -0.47}, {"member": "a dangling bond on Si, backed by three Si (a centre of the Pb family), at H132, 0.9 Å into the Si from interface 1, Si(001) under SiO₂", "note": "In r²SCAN another route's start, with the reactants placed otherwise, lies 0.35 eV under this one's, so the barrier from there is that much higher.", "HSE06": -0.61, "HISS": -0.61, "r²SCAN": -0.68, "r²SCAN+rVV10": -0.68, "RPBE": -0.76}, {"member": "a dangling bond on Si, backed by three Si (a model of the Pb1 centre), at H136, 0.6 Å into the Si from interface 2, Si(001) under SiO₂", "note": "In r²SCAN another route's end, with the products placed otherwise, lies 0.29 eV under this one's, so the barrier from there is that much higher.", "HSE06": -0.05, "HISS": -0.05, "r²SCAN": -0.04, "r²SCAN+rVV10": -0.03, "RPBE": -0.07}, {"member": "a dangling bond on Si, backed by three Si, at H137, 0.7 Å into the Si from interface 2, Si(001) under SiO₂", "HSE06": -0.13, "HISS": -0.15, "r²SCAN": -0.19, "r²SCAN+rVV10": -0.18, "RPBE": -0.15}, {"member": "a dangling bond on Si, backed by two Si and one O, at H133, 1.2 Å into the Si from interface 1, Si(001) under SiO₂", "note": "In r²SCAN another route's end, with the products placed otherwise, lies 0.75 eV under this one's, so the barrier from there is that much higher.", "HSE06": 0.23, "HISS": 0.17, "r²SCAN": 0.19, "r²SCAN+rVV10": 0.18, "RPBE": 0.49}], "agreement": {"margin": 0.05, "all methods": {"on_each_member's_sign": {"agree": 4, "disagree": 0, "too_close_to_tell": 1}, "on_each_pair's_order": {"agree": 9, "disagree": 1}}, "HISS against HSE06": {"on_each_member's_sign": {"agree": 4, "disagree": 0, "too_close_to_tell": 1}, "on_each_pair's_order": {"agree": 9, "disagree": 0, "too_close_to_tell": 1}, "mean_difference": -0.034, "mean_absolute_difference_as_percent_of_the_mean_size": 10.2, "mean_absolute_difference_in_changes_between_members_as_percent_of_their_mean_size": 10.3}, "r²SCAN against HSE06": {"on_each_member's_sign": {"agree": 4, "disagree": 0, "too_close_to_tell": 1}, "on_each_pair's_order": {"agree": 9, "disagree": 0, "too_close_to_tell": 1}, "mean_difference": -0.048, "mean_absolute_difference_as_percent_of_the_mean_size": 15.6, "mean_absolute_difference_in_changes_between_members_as_percent_of_their_mean_size": 9.1}, "r²SCAN+rVV10 against HSE06": {"on_each_member's_sign": {"agree": 4, "disagree": 0, "too_close_to_tell": 1}, "on_each_pair's_order": {"agree": 9, "disagree": 0, "too_close_to_tell": 1}, "mean_difference": -0.046, "mean_absolute_difference_as_percent_of_the_mean_size": 16.2, "mean_absolute_difference_in_changes_between_members_as_percent_of_their_mean_size": 9.5}, "RPBE against HSE06": {"on_each_member's_sign": {"agree": 4, "disagree": 0, "too_close_to_tell": 1}, "on_each_pair's_order": {"agree": 9, "disagree": 0, "too_close_to_tell": 1}, "mean_difference": 0.05, "mean_absolute_difference_as_percent_of_the_mean_size": 37.7, "mean_absolute_difference_in_changes_between_members_as_percent_of_their_mean_size": 44.0}}}, {"quantity": "the top's height over the separated reactants, with the site neutral, any molecule in the gas and any carrier at the band edge of Si, in eV", "methods_and_checks": ["Plane-wave PAW DFT, with waves that fade out about a cutoff of 510 eV and end at 561, the one k-point (¼, ¼, ¼) and 0.01 eV of Gaussian smearing. A learned potential proposed each route, and r²SCAN and HSE06 each relaxed its ends and its elastic band, unless a member's note says otherwise. The other hybrids are single points on HSE06's path, and the other functionals on r²SCAN's. Each member has its own lowest route, so the partner atoms can differ, as well as what the series changes. A route has a start and an end. Each is this route's own local minimum, with the reactants or the products side by side, and their lowest form can lie well under it. Against 10 measured activation energies of H₂'s reaction with dangling bonds and of the H's loss, with zero-point terms, HSE06 was 0.35 eV off on average (16% of their size). That missed our marks, but beat predicting no change between like cases. The others' mean misses were: HISS 0.36 eV (17%), r²SCAN 0.39 eV (18%). At the Si and Ge of a channel, its barriers counted from H₂ in the gas were on average 0.33 eV too low (21%), and its energies to free an H atom 0.48 eV too high (18%). Some of the measured barriers count from H₂ dissolved in the oxide, which could move that first error by 0.1 eV (6%) either way. Those are all in Si, SiGe, SiC or SiO₂, and no other material's, passivant's or step's energy was checked."], "members": [{"member": "a dangling bond on Si, backed by three O, at H139, 3.1 Å into the amorphous SiO₂ from interface 1, Si(001) under SiO₂", "HSE06": 1.47, "HISS": 1.54, "r²SCAN": 1.25, "r²SCAN+rVV10": 1.06, "RPBE": 1.74}, {"member": "a dangling bond on Si, backed by three Si (a centre of the Pb family), at H132, 0.9 Å into the Si from interface 1, Si(001) under SiO₂", "note": "In r²SCAN another route's start, with the reactants placed otherwise, lies 0.35 eV under this one's, so the barrier from there is that much higher.", "HSE06": 1.73, "HISS": 1.85, "r²SCAN": 1.47, "r²SCAN+rVV10": 1.25, "RPBE": 1.98}, {"member": "a dangling bond on Si, backed by three Si (a model of the Pb1 centre), at H136, 0.6 Å into the Si from interface 2, Si(001) under SiO₂", "note": "In r²SCAN another route's end, with the products placed otherwise, lies 0.29 eV under this one's, so the barrier from there is that much higher.", "HSE06": 1.68, "HISS": 1.76, "r²SCAN": 1.47, "r²SCAN+rVV10": 1.26, "RPBE": 2.06}, {"member": "a dangling bond on Si, backed by three Si, at H137, 0.7 Å into the Si from interface 2, Si(001) under SiO₂", "HSE06": 1.66, "HISS": 1.75, "r²SCAN": 1.41, "r²SCAN+rVV10": 1.21, "RPBE": 1.93}, {"member": "a dangling bond on Si, backed by two Si and one O, at H133, 1.2 Å into the Si from interface 1, Si(001) under SiO₂", "note": "In r²SCAN another route's end, with the products placed otherwise, lies 0.75 eV under this one's, so the barrier from there is that much higher.", "HSE06": 1.06, "HISS": 1.13, "r²SCAN": 0.86, "r²SCAN+rVV10": 0.66, "RPBE": 1.38}], "agreement": {"margin": 0.05, "all methods": {"on_each_member's_sign": {"agree": 5, "disagree": 0}, "on_each_pair's_order": {"agree": 7, "disagree": 1, "too_close_to_tell": 2}}, "HISS against HSE06": {"on_each_member's_sign": {"agree": 5, "disagree": 0}, "on_each_pair's_order": {"agree": 8, "disagree": 0, "too_close_to_tell": 2}, "mean_difference": 0.086, "mean_absolute_difference_as_percent_of_the_mean_size": 5.7, "mean_absolute_difference_in_changes_between_members_as_percent_of_their_mean_size": 7.7}, "r²SCAN against HSE06": {"on_each_member's_sign": {"agree": 5, "disagree": 0}, "on_each_pair's_order": {"agree": 8, "disagree": 0, "too_close_to_tell": 2}, "mean_difference": -0.228, "mean_absolute_difference_as_percent_of_the_mean_size": 15.0, "mean_absolute_difference_in_changes_between_members_as_percent_of_their_mean_size": 10.3}, "r²SCAN+rVV10 against HSE06": {"on_each_member's_sign": {"agree": 5, "disagree": 0}, "on_each_pair's_order": {"agree": 7, "disagree": 0, "too_close_to_tell": 3}, "mean_difference": -0.432, "mean_absolute_difference_as_percent_of_the_mean_size": 28.4, "mean_absolute_difference_in_changes_between_members_as_percent_of_their_mean_size": 12.9}, "RPBE against HSE06": {"on_each_member's_sign": {"agree": 5, "disagree": 0}, "on_each_pair's_order": {"agree": 7, "disagree": 0, "too_close_to_tell": 3}, "mean_difference": 0.298, "mean_absolute_difference_as_percent_of_the_mean_size": 19.6, "mean_absolute_difference_in_changes_between_members_as_percent_of_their_mean_size": 20.0}}}]}